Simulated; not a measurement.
{"formula": "HfZrSi2", "space_group": "Pmn2_1", "property": "band gap", "method": {"name": "HSE06, without phonons or spin–orbit coupling, but for the values that name the coupling", "program": "dft", "known_error": "In our tests HSE06 closed several narrow gaps, of up to 0.3 eV, and an optical one of 0.75 eV. A zero can also be false where the real crystal has a lower symmetry."}, "structure": {"cell": {"a": 3.78, "b": 6.941, "c": 5.272}, "sites": [["Hf", "2a", 0, 0.0742, 0], ["Zr", "2a", 0, 0.5751, 0.2495], ["Si", "2a", 0, 0.2045, 0.5131], ["Si", "2a", 0, 0.7095, 0.7366]], "relaxed_in": "r²SCAN", "starting_structure": "a calculated one from the Open Quantum Materials Database"}, "values": {"band_gap_eV": 0.0, "band_gap_with_spin_orbit_eV": 0.0}, "ground_state": {"method": "r²SCAN", "program": "dft", "energy_above_hull_meV_per_atom": 1, "band_gap_eV": 0.0, "band_gap_with_spin_orbit_eV": 0.0, "magnetic_order": "none"}, "notes_on_the_results": {"notes": ["The valence and conduction bands overlap, by at least 0.67 eV.", "When HSE06 is made self-consistent with spin–orbit coupling, any gap is still under 0.05 eV."]}, "run_times": {"this_property": ["HSE06 single point with band energies (8 atoms, 108 k-points, bands at 12 k-points): 25 s on 16 vCPUs (AMD EPYC).", "HSE06+SOC single point with band energies (8 atoms, 108 k-points, bands at 3 k-points): 2.1 min on 16 vCPUs (AMD EPYC).", "Together these used 41 vCPU-minutes."]}}